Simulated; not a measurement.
{"formula": "Sc6Ge5", "space_group": "Ibam", "property": "electric field gradients and quadrupole couplings", "method": {"name": "r²SCAN", "program": "dft", "known_error": "In our tests on 74 crystals, 83 quadrupole couplings of various elements lay typically 10% from the measured ones, and within 25% four times in five, though small ones can be far off."}, "notes": ["The gradients are for atoms at rest. Vzz is the tensor's principal value of largest size. A coupling is the size of eQVzz/h, for the isotope's tabulated quadrupole moment Q (Stone, IAEA, INDC(NDS)-0833, 2021). A site's number counts its element's sites in the structure's order."], "caution": "Some of these results are doubtful; see the notes after them.", "values": {"sites": {"Sc1": {"Vzz_1e21_V_per_m2": 2.24, "asymmetry": 0.01, "Vzz_axis": "towards a neighbouring Ge", "isotope": "45Sc", "quadrupole_coupling_size_MHz": 11.9, "highest_NQR_line_MHz": 2.55}, "Sc2": {"Vzz_1e21_V_per_m2": -3.37, "asymmetry": 0.28, "Vzz_axis": "towards a neighbouring Ge", "isotope": "45Sc", "quadrupole_coupling_size_MHz": 17.9, "highest_NQR_line_MHz": 3.81}, "Sc3": {"Vzz_1e21_V_per_m2": 2.81, "asymmetry": 0.24, "Vzz_axis": "along c", "isotope": "45Sc", "quadrupole_coupling_size_MHz": 14.9, "highest_NQR_line_MHz": 3.18}, "Ge1": {"Vzz_1e21_V_per_m2": 15.4, "asymmetry": 0.44, "isotope": "73Ge", "quadrupole_coupling_size_MHz": 72.8, "highest_NQR_line_MHz": 11.9}, "Ge2": {"Vzz_1e21_V_per_m2": -10.1, "asymmetry": 0.9, "isotope": "73Ge", "quadrupole_coupling_size_MHz": 48.0, "highest_NQR_line_MHz": 7.44}, "Ge3": {"Vzz_1e21_V_per_m2": -7.17, "asymmetry": 0.81, "isotope": "73Ge", "quadrupole_coupling_size_MHz": 34.0, "highest_NQR_line_MHz": 5.36}}}, "structure": {"cell": {"a": 8.247, "b": 17.974, "c": 5.853}, "sites": [["Sc", "8g", 0, 0.3037, 0.25], ["Sc", "8j", 0.1164, 0.139, 0], ["Sc", "8j", 0.2318, 0.4434, 0], ["Ge", "4a", 0, 0, 0.25], ["Ge", "8j", 0.0949, 0.5777, 0], ["Ge", "8j", 0.1939, 0.7959, 0]], "relaxed_in": "r²SCAN", "starting_structure": "a guess, made by putting other elements into another crystal's structure, and relaxing or resizing it with learned potentials"}, "ground_state": {"method": "r²SCAN", "program": "dft", "energy_above_hull_meV_per_atom": 34, "magnetic_order": "none"}, "notes_on_the_results": {"notes": ["At Ge1, Ge2 and Ge3, a coarser mesh of k-points may change the gradient by up to a quarter, or by 0.04 × 10²¹ V/m² where it is small.", "Where the asymmetry is near 1, Vzz's sign and axis say little."]}, "run_times": {"this_property": ["r²SCAN single point with electric field gradients, 2 runs (22 atoms): 21 s (192 k-points) and 35 s (480 k-points) on 16 vCPUs (AMD EPYC)."]}}